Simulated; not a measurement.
{"formula": "Sr3CdIrO6", "space_group": "R-3c", "property": "relaxed structure and formation energy", "method": {"name": "r²SCAN", "program": "Our DFT code, and our DFT code for spin–orbit coupling, in r²SCAN's locally collinear form", "known_error": "On oxides and halides in our tests, it missed measured formation enthalpies by 0.07 eV per atom and volumes by 1% on average. Its competing phases and elements may have used any of our builds. Put on one zero, their energies agreed within 0.13 meV per atom in nine of ten, but about one magnetic run in fifty ended in another state."}, "notes": ["A learned potential took the relaxation's first steps, and DFT finished it. No distortion of lower symmetry was looked for, except any that an order of spins or orbitals brings, so the crystal may be unstable against one.", "The values with spin–orbit coupling rest on a further run, with no atom moved and the spins started along c. All the others leave it out. In our tests on six compounds, our DFT code and VASP differed by 0.01 eV per atom on average in the coupling's effect on the formation energy.", "The hull is built from a list of measured and predicted phases of these elements, in the same method. Most of those were relaxed by a learned potential and then loosely by DFT, which in a few left the potential's cell as it was.", "In our tests the cohesive energies of 22 transition metals missed by 0.4 eV per atom on average, and a compound carries its elements' errors in proportion.", "The formation energy is relative to fcc Sr (ferromagnetic in r²SCAN, unlike the real metal; the moments lower that metal by about 8 meV per Sr atom), hcp Cd, fcc Ir and O₂ molecules.", "Our list of phases has no other structure of this formula, so none was compared.", "Its two gaps alone don't show whether spin–orbit coupling has inverted the bands.", "The magnetic orders were compared without spin–orbit coupling, which is strong on Ir, and can change which is lowest.", "r²SCAN can choose the wrong magnetic order, or give one to a crystal that really has none."], "caution": "Some of these results are doubtful; see the notes after them.", "values": {"formation_energy_eV_per_atom": -2.216, "energy_above_hull_meV_per_atom": 0, "cohesive_energy_eV_per_atom": 5.0, "band_gap_eV": 0.08, "gap_is_direct": false, "least_direct_gap_eV": 0.23, "density_g_per_cm3": 7.04, "volume_Å3_per_atom": 14.22, "magnetic_order": "ferromagnetic", "kind_of_order_is_decided_in_this_method": false, "net_moment_μB_per_formula_unit": 1.0, "formation_energy_with_spin_orbit_eV_per_atom": -2.232, "band_gap_with_spin_orbit_eV": 0.37, "dimensions_of_bonding": 3, "is_polar": false, "nearest_neighbours_Å": {"Ir–O": 2.03, "Cd–O": 2.34, "Sr–O": 2.54}, "neighbours": {"Sr": "8 O at 2.54 to 2.73 Å", "Cd": "6 O at 2.34 Å [distorted CdO₆ trigonal prism]", "Ir": "6 O at 2.03 Å [IrO₆ octahedron]", "O": "1 Ir at 2.03 Å, 1 Cd at 2.34 Å and 4 Sr at 2.54 to 2.73 Å"}, "shortest_distances_of_other_pairs_Å": {"Cd–Ir": 2.92, "Sr–Ir": 3.23, "Sr–Cd": 3.49, "Sr–Sr": 3.64}, "lowest_mixture_of_other_formulas": [{"formula": "Sr4IrO6", "space_group": "R-3c", "share_of_atoms": 0.556, "formation_energy_eV_per_atom": -2.502, "structure_is_from": "the Materials Project"}, {"formula": "Sr7Ir4O15", "space_group": "P2_1", "share_of_atoms": 0.263, "formation_energy_eV_per_atom": -2.135, "structure_is_by_analogy": true}, {"formula": "CdO", "space_group": "Fm-3m", "share_of_atoms": 0.182, "formation_energy_eV_per_atom": -1.257, "structure_is_from": "the Materials Project"}], "energy_above_that_mixture_meV_per_atom": -37}, "structure": {"cell": {"a": 9.629, "c": 11.688}, "sites": [["Sr", "18e", 0.3625, 0, 0.25], ["Cd", "6a", 0, 0, 0.25], ["Ir", "6b", 0, 0, 0], ["O", "36f", 0.0215, 0.1776, 0.3946]], "relaxed_in": "r²SCAN", "before_relaxation": {"source": "a calculated one from the Materials Project", "space_group": "R-3c", "cell": {"a": 9.711, "c": 11.878}, "sites": [["Sr", "18e", 0.3618, 0, 0.25], ["Cd", "6a", 0, 0, 0.25], ["Ir", "6b", 0, 0, 0], ["O", "36f", 0.0212, 0.1777, 0.3952]]}}, "notes_on_the_results": {"notes": ["Through its 8 O, Sr shares faces with 4 Sr and 2 Ir, edges with 4 Sr and 3 Cd, and corners with 4 Sr, 2 Cd and 2 Ir. Through its 6 O, Cd shares faces with 2 Ir, edges with 9 Sr, and corners with 6 Sr. Through its 6 O, Ir shares faces with 6 Sr and 2 Cd, and corners with 6 Sr.", "The relaxed crystal is itself among the listed phases, one from the Materials Project, and the Materials Project or the COD lists a sample in its space group.", "The magnetic order is undecided, since the lowest states are too close to rank with confidence.", "A distortion to a lower symmetry strains the crystal by up to 0.9% and shifts atoms by up to 0.04 Å, which is averaged out in the structure that is given. Before that averaging, Ir has 6 O (2 at 2.01, 2 at 2.02 and 2 at 2.07 Å).", "The band gap is indirect, from the zone-boundary point k = (0.5, 0.5, 0) to a point near k = (0.18, 0, 0.62). Both edges of the gap belong to the minority spin. The least direct gap within one spin lies at a point near k = (0, 0.54, 0.66). Here k is in the reciprocal axes of the conventional cell.", "Without a U, the gap in r²SCAN of a compound with moments on an open d shell can be several times too narrow.", "Spin–orbit coupling takes its largest spin moment from 0.46 to 0.07 μB.", "The two runs' gaps are 0.37 eV with the coupling and 0.09 eV without it. The gap with the coupling is given as it stands, so its difference from the ground state's own gap includes the change of PAW data. With the coupling, single spins ended up to 17° from their starting order and axis, so its changes include that. The spins' common axis was held where it started, and another may be lower in energy.", "With spin–orbit coupling, Ir's spin density can point many ways within each atom, and r²SCAN has no unique form for that. The run with it takes the locally collinear form, which follows the spin's direction at each point. The gap and Ir's spin can depend strongly on that choice, and on the code. The projected form, which is our DFT code's default and takes only the spin along one axis, tends to give narrower gaps, and the multicollinear form wider ones. None is known to be the most accurate. We haven't tested this form's energies or densities of states against another code."]}, "run_times": {"relaxation_and_ground_state": ["Our DFT code, r²SCAN single point, 3 runs (22 atoms): from 17 s (108 k-points, light settings) to 23 s (54 k-points, spin-polarised, light settings) on 4 vCPUs (AMD EPYC), summing to 62 s.", "Our DFT code, r²SCAN single point, 21 runs (spin-polarised): from 7 s (22 atoms, 108 k-points, light settings) to 67 s (44 atoms, 64 k-points) on 16 vCPUs (AMD EPYC), summing to 10 min.", "Our DFT code, r²SCAN relaxation, 6 runs (spin-polarised): from 18 s (22 atoms, 128 k-points, 4 steps) to 2.5 min (44 atoms, 30 k-points, 7 steps) on 16 vCPUs (AMD EPYC), summing to 9.3 min.", "Our DFT code, r²SCAN single point (22 atoms, 108 k-points, spin-polarised, light settings): 18 s on 16 vCPUs (AMD EPYC).", "Our DFT code, r²SCAN single point with band energies, 3 runs (22 atoms, 288 k-points, spin-polarised): from 38 s (bands at 10 k-points) to 75 s (bands at 217 k-points) on 16 vCPUs (AMD EPYC), summing to 2.6 min.", "Our DFT code, r²SCAN single point with band energies (22 atoms, 96 k-points, bands at 18 k-points, spin-polarised): 73 s on 16 vCPUs (Intel Xeon).", "Our DFT code, r²SCAN+SOC single point with band energies (22 atoms, 96 k-points, bands at 18 k-points, with a search for the band edges over many further k-points): 5.2 min on 16 vCPUs (Intel Xeon).", "Together these used 7.7 vCPU-hours."]}}